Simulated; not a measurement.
{"formula": "YFe6Ga6", "space_group": "Immm", "property": "electric field gradients and quadrupole couplings", "method": {"name": "r²SCAN", "program": "dft", "known_error": "In our tests on 74 crystals, none a known magnet or with a U, 83 quadrupole couplings lay typically 10% from the measured ones, but small ones can be far off, and in four salts with nearly degenerate d orbitals Fe's Mössbauer splittings were mostly 1.6 to 3 times too large."}, "notes": ["The gradients are for atoms at rest. Vzz is the tensor's principal value of largest size. A coupling is the size of eQVzz/h, for the isotope's tabulated quadrupole moment Q (Stone, IAEA, INDC(NDS)-0833, 2021). A site's number counts its element's sites in the structure's order.", "The gradients are those of the magnetic state, whose order, uneven filling of the orbitals or slight distortion can give a site a gradient or an asymmetry that the structure's symmetry forbids. Where it makes a site's atoms differ, the largest is given. An NQR line leaves out the hyperfine field of that order, which would split it.", "The remaining notes are on the crystal's structure and ground state.", "r²SCAN can give a metal moments that are too large, or that the real one lacks, and can choose the wrong order."], "caution": "Some of these results are doubtful; see the notes after them.", "values": {"sites": {"Y": {"Vzz_1e21_V_per_m2": -3.67, "asymmetry": 0.13}, "Fe1": {"Vzz_1e21_V_per_m2": -5.96, "asymmetry": 0.85}, "Fe2": {"Vzz_1e21_V_per_m2": -5.52, "asymmetry": 0.78}, "Ga1": {"Vzz_1e21_V_per_m2": 5.8, "asymmetry": 0.27, "Vzz_axis": "along b (along its bonds to Ga and Y)", "isotope": "69Ga", "quadrupole_coupling_size_MHz": 24.0, "highest_NQR_line_MHz": 12.1}, "Ga2": {"Vzz_1e21_V_per_m2": -10.7, "asymmetry": 0.81, "Vzz_axis": "along b", "isotope": "69Ga", "quadrupole_coupling_size_MHz": 44.3, "highest_NQR_line_MHz": 24.5}, "Ga3": {"Vzz_1e21_V_per_m2": -10.9, "asymmetry": 0.68, "Vzz_axis": "along b", "isotope": "69Ga", "quadrupole_coupling_size_MHz": 45.2, "highest_NQR_line_MHz": 24.3}}}, "structure": {"cell": {"a": 5.009, "b": 8.553, "c": 8.627}, "sites": [["Y", "2a", 0, 0, 0], ["Fe", "4h", 0, 0.2579, 0.5], ["Fe", "8k", 0.25, 0.25, 0.25], ["Ga", "4g", 0, 0.3338, 0], ["Ga", "4i", 0, 0, 0.3459], ["Ga", "4j", 0.5, 0, 0.1884]], "relaxed_in": "r²SCAN", "starting_structure": "a calculated one from the Materials Project"}, "ground_state": {"method": "r²SCAN", "program": "dft", "energy_above_hull_meV_per_atom": 0, "magnetic_order": "ferromagnetic"}, "notes_on_the_results": {"notes": ["By Löwdin's projections, Ga1's p orbital along the axis of Vzz holds 0.73 electrons, and the two across it 0.84 each on average; Ga2's p orbital along the axis of Vzz holds 1.00 electrons, and the two across it 0.70 each on average; Ga3's p orbital along the axis of Vzz holds 1.01 electrons, and the two across it 0.75 each on average. These counts move charge from anions to cations, so they compare only between sites with like neighbours, and to about 0.03 electron. In our tests such counts followed large changes of a gradient, but not always those of about 10%.", "At Y, Fe1 and Fe2, a coarser mesh of k-points may change the gradient by up to a quarter, or by 0.04 × 10²¹ V/m² where it is small.", "Where the asymmetry is near 1, Vzz's sign and axis say little."]}, "run_times": {"this_property": ["r²SCAN single point with electric field gradients, 2 runs (13 atoms, spin-polarised): 38 s (500 k-points) and 92 s (1,215 k-points) on 16 vCPUs (AMD EPYC).", "r²SCAN single point (13 atoms, 576 k-points, spin-polarised): 46 s on 16 vCPUs (AMD EPYC).", "Together these used 47 vCPU-minutes."]}}